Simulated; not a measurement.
{"formula": "InPS4", "space_group": "I-4", "property": "point defect", "of": {"defect": "In vacancy"}, "method": {"name": "r²SCAN supercell at one k-point, searched from several starting structures in PBEsol, corrected for its size, and set against HSE06's band edges", "program": "VASP 6.6.1, with our DFT code for the band edges and the permittivity, and pydefect 0.10.1 for the correction", "known_error": "This sort of defect wasn't checked systematically, but donors' levels deeper than 0.1 eV were 0.4 eV from measured ones on average, and anion vacancies' 0.6 eV; formation energies were 0.5 eV off for Schottky and Frenkel pairs, nearly all in halides, and a like calculation of neutral oxygen vacancies was 0.8 eV off."}, "notes": ["Charges from +3 to −3 were calculated, in a supercell of 48 atoms whose images lie 11.5 Å apart. There, at one mean-value k-point, away from Γ, VASP relaxed 39 defect structures with PBEsol, and then, with r²SCAN, the best at each charge that the defect held. A relaxation stops, often at its first step in the second functional, once it is predicted to gain under 4 meV more in the first or 8 meV in the second, and that gain is counted. One that runs out of steps may have up to 50 meV left. The size correction (after Kumagai and Oba) uses a static permittivity of 7.6 to 10.1 by axis.", "Only the nearest neighbours are listed, so longer bonds may be left out.", "The remaining notes are on the crystal's structure and ground state.", "The gap in r²SCAN is typically 20 to 30% too narrow, by our tests."], "caution": "Some of these results are doubtful; see the notes after them.", "values": {"stable_charges": null, "transition_levels": null, "formation_energy_with_fermi_level_at_valence_band_top_eV": null, "formation_energy_with_fermi_level_in_mid_gap_eV": null}, "structure": {"cell": {"a": 5.757, "c": 9.043}, "sites": [["In", "2a", 0, 0, 0], ["P", "2c", 0, 0.5, 0.25], ["S", "8g", 0.1953, 0.2688, 0.3693]], "relaxed_in": "r²SCAN", "starting_structure": "a measured one from the Crystallography Open Database"}, "ground_state": {"method": "r²SCAN", "program": "our DFT code", "energy_above_hull_meV_per_atom": 0, "magnetic_order": "none"}, "notes_on_the_results": {"notes": ["The band edges are HSE06's, by our DFT code, 3.5 eV apart. Aligned by the mean electrostatic potential, HSE06's valence-band top lies 0.42 eV below r²SCAN's, and its conduction-band bottom 0.18 eV above r²SCAN's, whose gap is 2.89 eV with the supercell's settings. Unless it is said below, a deep level stays put while those edges move, so its depth changes by that edge's shift.", "The defect's levels aren't settled, since at a charge of 0 the whole cell rearranged. Started from the same rearrangement, the perfect supercell gains nothing that matters in PBEsol, so the rearrangement is the defect's own, and reaches too far for this cell.", "The study goes on without counting those runs of the defect, so none of the numbers below is settled. That leaves no calculated state at a charge of 0, though one there may be stable. It may lie far lower, so any formation energy below may be far too high, and any charge beyond those that were calculated is a guess. As the Fermi level rises through the gap, the defect's charge goes from +3 to +1, then −1, then −2, then −3. (+3/+1) lies 0.45 eV above the valence-band top and 3.04 eV below the conduction-band bottom. It takes more than one electron at once (negative U), and there the charge +2 lies 0.15 eV higher. (+1/−1) isn't settled: at a charge of 0, a state that holds its hole may be missing. Whatever that state's energy, the charges +1 and −1 cross 1.46 eV above the valence-band top and 2.04 eV below the conduction-band bottom, so the acceptor level is at least that deep. The charge of +1 may not be stable at all, since the state at a charge of 0 may lie lower. (−1/−2) isn't settled: it comes out 1.92 eV above the valence-band top and 1.57 eV below the conduction-band bottom, but would move towards the trapped hole's level by as much as that one is too deep. The crossing (−1/−3) doesn't depend on that, and lies 2.10 eV above the valence-band top. (−2/−3) lies 2.28 eV above the valence-band top and 1.21 eV below the conduction-band bottom: its hole traps itself on a single S (one with 1 P neighbour). That comes from the closed shell's own orbital, counted from the band edge, which avoids the self-interaction that spreads such a carrier. This level moves with that edge, so HSE06's shift is no part of its depth.", "At a charge of −3, its 4 nearest S (at first 2.50 Å away) move about 0.05 Å inwards. At a charge of −1, one S atom nearby moves 1.7 Å towards the site, and then has 1 S at 2.05 Å and 1 P at 2.21 Å, while one other S atom moves 1.6 Å towards the site. At a charge of +1, one S atom nearby moves 3.2 Å, into the empty site, and then has 2 S at 2.01 to 2.13 Å. At a charge of +3, one S atom nearby moves 2.5 Å, into the empty site, and then has 2 S at 2.04 Å, while 2 other S atoms move 1.4 to 2.5 Å, and 4 atoms have between them formed 3 S–S bonds of 2.04 Å. At a charge of −2 the defect has the trapped hole. 58% of its orbital is on one S, with 30% in all on two more S nearby. The first S's bond to P, of 1.93 Å, lengthens by 0.07 Å. Farther out, two S at 3.36 to 3.85 Å move most, by 0.23 to 0.27 Å inwards.", "Formation energy, not settled: 1.85 eV with the Fermi level in mid-gap (−0.22 eV at the valence-band top and −2.69 eV at the conduction-band bottom), under the conditions of growth that favour the defect most, with a chemical potential, counted from the element at 0 K, of −2.04 eV for In, in equilibrium with elemental S and solid In₄(P₂S₆)₃ from the Materials Project. Under the conditions that favour it least, it costs 0.26 eV more. Where the energy is below zero, the defect would form until it had moved the Fermi level.", "At a charge of −2 the defect can capture an electron from the conduction-band bottom, which frees 1.21 eV. Its luminescence isn't settled, since its levels aren't, so these numbers are only for information. The atoms then move, by 3.6 amu^½ Å in mass-weighted distance, and give 0.60 eV to phonons, so the emission peaks at 0.61 eV. Of that relaxation, 0.17 eV is the correction for the cell's size, mostly for the ions' polarisation beyond it. The motion and its forces are only those within the cell. By the forces that set off that motion, the phonons' mean energy is 44 meV, and so the Huang–Rhys factor is 14. That makes the band 0.38 eV wide at half its height in the cold, and 0.46 eV at 300 K. The two states' parabolas cross 0.16 eV up, which is the classical barrier to capture without light. Any error in HSE06's gap passes into these energies.", "At a charge of +3, +1 and −1 at least one starting structure didn't settle, or rearranged the whole cell, and is left out. At a charge of −1 or above, the vacancy's holes can bond the anions around it in many ways. So further starting structures brought those anions together, or moved one towards the empty site. The most promising new structures, if any, were also relaxed in r²SCAN, and count where it finds them clearly lower. A still lower one isn't ruled out.", "These further numbers aren't settled. A state at a charge of 0 isn't counted, since the whole cell rearranged. If it is counted, then by r²SCAN's own states, at +3, +2, +1, 0, −1, −2 and −3, without the trapped one, (+1/0) lies 1.34 eV above the valence-band top, and (0/−1) lies 1.57 eV above the valence-band top.", "The remaining notes are on the crystal's structure and ground state.", "Learned potentials relaxed some other structures of this formula and put them higher, and DFT didn't calculate them, so one may still be lower."]}, "run_times": {"this_property": ["Our DFT code, r²SCAN single point (6 atoms, 4×4×4 k-mesh): 6 s on 4 vCPUs (AMD EPYC).", "Our DFT code, HSE06 single point with band energies (6 atoms, 4×4×4 k-mesh, bands at 1 k-point): 15 s on 16 vCPUs (AMD EPYC).", "Our DFT code, r²SCAN single point with band energies (6 atoms, 5×5×5 k-mesh, bands at 4 k-points): 7 s on 4 vCPUs (AMD EPYC).", "Our DFT code, r²SCAN DFPT Γ-point phonons, permittivity and Born charges with their ground state (6 atoms, 5×5×5 k-mesh, further k-points of its own for the field's response): 17 s on 16 vCPUs (AMD EPYC).", "pydefect, finite-size charge corrections, 54 runs: 1 to 5 s each on 4 vCPUs, summing to 2.0 min.", "Its runs, timed or not, include those on the perfect crystal, and any on an element, but not those behind its hull of competing phases."]}}